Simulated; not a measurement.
{"formula": "Ti2Ag", "space_group": "I4/mmm", "property": "relaxed structure and ground state", "method": {"name": "revPBE", "program": "dft", "in_general": "The crystal is relaxed with density functional theory in a plane-wave PAW code, using revPBE, a GGA functional, with spin. DFT starts from a learned potential's guess (PET-MAD or PET-OMat) where that lies near the starting structure, and from the starting structure too where the guess goes far. A few collinear magnetic orders are tried wherever a moment survives, and the relaxation keeps the starting symmetry unless such an order lowers it. All this is at 0 K, for perfectly ordered crystals, without zero-point energy, spin–orbit coupling, a Hubbard U or long-range dispersion forces."}, "structure": {"cell": {"a": 2.965, "c": 12.127}, "sites": [["Ti", "4e", 0, 0, 0.3273], ["Ag", "2a", 0, 0, 0]], "relaxed_in": "revPBE", "starting_structure": "a calculated one from the Materials Project", "before_relaxation": {"space_group": "I4/mmm", "cell": {"a": 2.945, "c": 11.824}, "sites": [["Ti", "4e", 0, 0, 0.3285], ["Ag", "2a", 0, 0, 0]]}}, "values": {"volume_Å3_per_atom": 17.77, "density_g_per_cm3": 6.34, "formation_energy_eV_per_atom": -0.06, "band_gap_eV": 0.0, "magnetic_order": "none"}, "notes_on_the_results": {"notes": ["Relaxed Ti₂Ag: space group I4/mmm, 3 atoms in the primitive cell, 17.77 Å³ per atom, 6.34 g/cm³", "Neighbours: Ti has 8 Ti (4 at 2.81 and 4 at 2.97 Å) and 4 Ag at 2.96 Å [cuboctahedron]. Ag has 8 Ti at 2.96 Å and 4 Ag at 2.97 Å [cuboctahedron].", "Formation energy: −0.060 eV per atom, from hcp Ti (space group P6_3/mmc) and fcc Ag (space group Fm-3m).", "Magnetism: no moments. No lower state came from starting with parallel spins.", "Band gap (revPBE): none, so it is a metal. The density of states at the Fermi level, averaged over about 0.1 eV, is 0.69 per eV per atom."]}, "run_times": {"this_calculation": ["revPBE single point, 4 runs (3 atoms): from 4 s (243 k-points, spin-polarised) to 5 s (576 k-points, spin-polarised, light settings) on 4 vCPUs, summing to 19 s.", "revPBE relaxation, 2 runs (3 atoms, 7 steps): 10 s (800 k-points) and 19 s (4,096 k-points) on 4 vCPUs (Intel Xeon).", "revPBE single point with band energies (3 atoms, 800 k-points, bands at 346 k-points): 7 s on 4 vCPUs (Intel Xeon).", "Together these used 3.7 vCPU-minutes."]}}